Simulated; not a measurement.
{"formula": "LaO(OH)", "space_group": "P2_1/m", "property": "refractive index and optical absorption", "method": {"name": "r²SCAN by independent particles, moved to HSE06's gap, without excitons, local fields, phonons or spin–orbit coupling", "program": "dft", "known_error": "In our tests on 54 crystals with direct gaps over 1.2 eV, it missed the refractive index measured below the gap by 3% on average, while Abbe numbers were about a quarter too high, and absorption near the edge was often only half the measured."}, "notes": ["r²SCAN misplaces the f levels of La, so the transitions from or to them are unreliable.", "The remaining notes are on the crystal's structure and ground state.", "The gap in r²SCAN is typically 20 to 30% too narrow, by our tests."], "values": {"refractive_index_at_long_wavelengths": 1.86, "electronic_permittivity": 3.46, "refractive_index_at_589_nm": 1.89, "refractive_index_at_589_nm_by_polarisation": {"nearly perpendicular to the ab plane": 1.86, "along b": 1.9, "at 3° from a": 1.91}, "birefringence_at_long_wavelengths": 0.045, "birefringence_at_589_nm": 0.047, "abbe_number": 43, "onset_of_direct_absorption_at_1_per_μm_eV": 5.93, "onset_above_band_gap_eV": 0.51, "onset_of_direct_absorption_at_10_per_μm_eV": 6.3, "direct_absorption_at_589_nm_per_μm": 0, "efficiency_of_an_ideal_solar_cell_0.5_μm_thick_by_direct_absorption_percent": 0.0}, "measured": ["Measured: refractive index 1.798 (at 589 nm, mean index, hydrothermally grown).", "Measured: refractive index 1.798 (at 589 nm).", "Measured: size of the birefringence 0.006 (at 589 nm)."], "structure": {"cell": {"a": 4.449, "b": 3.943, "c": 6.426, "beta": 107.35}, "sites": [["La", "2e", 0.1697, 0.25, 0.3072], ["O", "2e", 0.7403, 0.25, 0.4623], ["O", "2e", 0.7422, 0.25, 0.9399], ["H", "2e", 0.5218, 0.25, 0.9297]], "relaxed_in": "r²SCAN", "starting_structure": "a calculated one from the Materials Project"}, "ground_state": {"method": "r²SCAN", "program": "dft", "energy_above_hull_meV_per_atom": 0, "magnetic_order": "none"}, "notes_on_the_results": {"notes": ["Every transition is moved up by 1.02 eV, which makes the least direct gap 5.62 eV, as in HSE06. The band gap in HSE06 is 5.43 eV, and without phonons nothing is absorbed between the two.", "The transition across r²SCAN's least direct gap, at Γ, is weak: its Kane energy 2|p|²/m is 0.51 eV, as a mean over polarisations. The first transition at that point whose mean Kane energy is 1 eV or more lies 0.32 eV higher.", "Direct absorption that is under 1 per μm, but can still matter in a thick piece, begins at the least direct gap of 5.62 eV.", "Some polarisation reaches 1 per μm at 5.65 eV, and at 6.06 eV all of them do, a spread of 0.40 eV. The first polarisation lies along a and the last nearly perpendicular to the ab plane, 82° apart. In between, the strongest absorption falls back to 1.7 per μm, at 5.94 eV.", "Up to 13 eV, the mean ε₂, smoothed by 0.1 eV, has peaks of 4.0 at 7.2 eV, 3.9 at 8.0 eV and 5.5 at 10.4 eV.", "The onsets share the error of HSE06's gap. In our tests on crystals other than halides to which it gave 4 to 6 eV, HSE06 missed 14 measured band gaps by 0.4 eV on average, nearly always too narrow, and 28 edges of absorption by as much, either way."]}, "run_times": {"this_property": ["HSE06 single point with band energies (8 atoms, 48 k-points, bands at 4 k-points): 15 s on 16 vCPUs (Intel Xeon Platinum 8175M).", "r²SCAN single point with independent-particle optics (8 atoms, 160 k-points, 80-point k-mesh for the optics, 73 bands, k·p interpolation between the k-points): 30 s on 4 vCPUs (AMD EPYC).", "r²SCAN single point with independent-particle optics (8 atoms, 160 k-points, 1 k-point for the optics, 40 empty bands): 7 s on 4 vCPUs (AMD EPYC).", "Together these used 6.5 vCPU-minutes."]}}